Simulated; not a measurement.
{"formula": "InCl2", "space_group": "Pnna", "property": "phonon spectrum", "method": {"name": "harmonic phonons by finite displacements in r²SCAN+rVV10", "program": "The DFT code for the forces and phonopy 4.13 for the interpolation, with our own scripts for the force constants and sums", "known_error": "In our tests of r²SCAN on insulators without moments, the highest optical frequency at Γ, without any longitudinal shift, was typically 1.3% from the measured one (91 crystals) and the entropy at 298 K 1.2% (62), with nine in ten within about 6 and 4%, but one soft polar mode was 30% too low."}, "notes": ["The force constants are from frozen waves at 8 distinct wavevectors, on a superlattice that is at least 15 Å across.", "The LO–TO splitting is from Born charges and ε∞ found by perturbation theory with r²SCAN.", "The optical frequencies at Γ are without the shift of the longitudinal modes.", "The sums over the modes are given whether or not the crystal survives to each temperature, and leave out anharmonicity and thermal expansion.", "An instability between the calculated wavevectors could be missed, as could a weak one to a uniform strain.", "The Debye temperature is that of a Debye spectrum with the same mean frequency, and can lie far from the usual one, which rests on the sound waves.", "The dispersion's lines are in the reciprocal axes of the conventional cell, and run from Γ up to the wave that doubles the primitive cell. A point with * is interpolated, which is least sure for the lowest branches, and can make a real mode imaginary. At ζ = 0 the longitudinal modes have their shift for that direction.", "Wavevectors q are in the reciprocal axes of the conventional cell.", "The remaining notes are on the crystal's structure and ground state.", "The gap of a halide in r²SCAN+rVV10 is typically 25 to 35% too narrow, by our tests."], "caution": "Some of these results are doubtful; see the notes after them.", "structure": {"cell": {"a": 7.658, "b": 9.663, "c": 9.77}, "sites": [["In", "4c", 0.25, 0, 0.1863], ["In", "4d", 0.6879, 0.25, 0.25], ["Cl", "8e", 0.002, 0.0525, 0.323], ["Cl", "8e", 0.1525, 0.688, 0.4517]], "relaxed_in": "r²SCAN+rVV10", "starting_structure": "a calculated one from the Materials Project"}, "values": {"has_imaginary_modes": null, "highest_frequency_cm-1": 347, "optical_frequencies_at_gamma_cm-1": [20, 21, 22, 30, 34, 34, 34, 37, 37, 40, 42, 44, 47, 50, 50, 55, 56, 57, 57, 59, 60, 62, 64, 64, 65, 67, 67, 68, 74, 76, 78, 79, 83, 83, 87, 87, 93, 96, 97, 99, 102, 109, 109, 111, 113, 116, 116, 119, 120, 123, 130, 134, 140, 305, 308, 309, 309, 310, 312, 314, 314, 315, 318, 321, 322, 327, 329, 331, 334], "highest_longitudinal_frequency_at_gamma_cm-1": 347, "frequencies_at_zone_boundary_cm-1": {"q = (0, 0, 1/2)": [4, 4, 21, 21, 24, 24, 31, 31, 36, 36, 39, 39, 41, 41, 43, 43, 50, 50, 55, 55, 56, 56, 62, 62, 64, 64, 64, 64, 70, 70, 71, 71, 75, 75, 79, 79, 83, 83, 91, 91, 97, 97, 107, 107, 108, 108, 114, 114, 117, 117, 120, 120, 135, 135, 136, 136, 308, 308, 309, 309, 311, 311, 315, 315, 315, 315, 329, 329, 329, 329, 331, 331], "q = (1/2, 0, 0)": [8, 8, 26, 26, 30, 30, 32, 32, 34, 34, 37, 37, 38, 38, 42, 42, 54, 54, 55, 55, 58, 58, 61, 61, 62, 62, 67, 67, 73, 73, 73, 73, 74, 74, 77, 77, 80, 80, 94, 94, 99, 99, 107, 107, 113, 113, 115, 115, 115, 115, 118, 118, 126, 126, 138, 138, 306, 306, 310, 310, 311, 311, 312, 312, 319, 319, 322, 322, 329, 329, 344, 344], "q = (0, 1/2, 1/2)": [13, 13, 28, 28, 29, 29, 30, 30, 34, 34, 38, 38, 39, 39, 42, 42, 47, 47, 50, 50, 58, 58, 61, 61, 63, 63, 66, 66, 67, 67, 68, 68, 77, 77, 79, 79, 90, 90, 91, 91, 104, 104, 104, 104, 109, 109, 114, 114, 118, 118, 118, 118, 134, 134, 134, 134, 308, 308, 309, 309, 310, 310, 312, 312, 317, 317, 326, 326, 329, 329, 334, 334], "q = (0, 1/2, 0)": [17, 17, 22, 22, 30, 30, 32, 32, 34, 34, 37, 37, 40, 40, 44, 44, 45, 45, 53, 53, 57, 57, 57, 57, 66, 66, 66, 66, 67, 67, 71, 71, 74, 74, 80, 80, 90, 90, 95, 95, 101, 101, 103, 103, 111, 111, 112, 112, 117, 117, 121, 121, 131, 131, 136, 136, 308, 308, 311, 311, 314, 314, 315, 315, 317, 317, 320, 320, 331, 331, 333, 333], "q = (1/2, 1/2, 1/2)": [19, 19, 24, 24, 28, 28, 30, 30, 33, 33, 37, 37, 39, 39, 41, 41, 52, 52, 54, 54, 54, 54, 56, 56, 62, 62, 68, 68, 71, 71, 76, 76, 80, 80, 80, 80, 85, 85, 90, 90, 101, 101, 102, 102, 111, 111, 112, 112, 118, 118, 120, 120, 130, 130, 130, 130, 308, 308, 308, 308, 311, 311, 313, 313, 315, 315, 324, 324, 331, 331, 340, 340], "q = (1/2, 1/2, 0)": [20, 20, 20, 20, 29, 29, 29, 29, 31, 31, 31, 31, 49, 49, 49, 49, 52, 52, 52, 52, 56, 56, 56, 56, 62, 62, 62, 62, 75, 75, 75, 75, 80, 80, 80, 80, 88, 88, 88, 88, 102, 102, 102, 102, 111, 111, 111, 111, 118, 118, 118, 118, 131, 131, 131, 131, 309, 309, 309, 309, 312, 312, 312, 312, 317, 317, 317, 317, 336, 336, 336, 336], "q = (1/2, 0, 1/2)": [21, 21, 25, 25, 28, 28, 31, 31, 32, 32, 34, 34, 40, 40, 45, 45, 48, 48, 54, 54, 59, 59, 60, 60, 65, 65, 68, 68, 72, 72, 73, 73, 74, 74, 75, 75, 82, 82, 94, 94, 100, 100, 105, 105, 111, 111, 114, 114, 118, 118, 118, 118, 126, 126, 136, 136, 309, 309, 309, 309, 310, 310, 314, 314, 316, 316, 317, 317, 330, 330, 345, 345]}, "dispersion_cm-1": {"(ζ, 0, 0)": {"ζ = 0": [0, 0, 0, 20, 21, 22, 30, 34, 34, 37, 37, 37, 40, 41, 44, 47, 50, 50, 55, 56, 57, 57, 59, 62, 62, 64, 64, 65, 67, 68, 73, 74, 76, 79, 83, 83, 87, 87, 92, 93, 96, 97, 99, 109, 109, 111, 113, 116, 116, 119, 120, 120, 123, 134, 140, 142, 305, 308, 309, 309, 310, 312, 314, 314, 315, 321, 322, 327, 329, 329, 334, 347], "ζ = 1/4*": [5, 16, 24, 26, 26, 27, 27, 34, 35, 36, 38, 38, 39, 41, 41, 44, 45, 50, 50, 56, 56, 57, 58, 60, 64, 65, 66, 68, 69, 70, 73, 74, 77, 78, 80, 82, 84, 84, 90, 95, 96, 101, 101, 109, 109, 110, 113, 116, 117, 118, 118, 120, 122, 133, 138, 141, 305, 307, 309, 309, 310, 311, 313, 314, 316, 321, 321, 327, 327, 329, 337, 347], "ζ = 1/2": [8, 8, 26, 26, 30, 30, 32, 32, 34, 34, 37, 37, 38, 38, 42, 42, 54, 54, 55, 55, 58, 58, 61, 61, 62, 62, 67, 67, 73, 73, 73, 73, 74, 74, 77, 77, 80, 80, 94, 94, 99, 99, 107, 107, 113, 113, 115, 115, 115, 115, 118, 118, 126, 126, 138, 138, 306, 306, 310, 310, 311, 311, 312, 312, 319, 319, 322, 322, 329, 329, 344, 344]}, "(0, ζ, 0)": {"ζ = 0": [0, 0, 0, 20, 21, 22, 30, 34, 34, 37, 37, 37, 40, 43, 44, 47, 50, 50, 55, 57, 57, 59, 60, 61, 64, 64, 65, 66, 67, 68, 68, 74, 76, 78, 79, 83, 83, 87, 93, 96, 97, 99, 102, 106, 109, 109, 111, 113, 116, 119, 120, 123, 130, 131, 134, 140, 308, 309, 309, 310, 312, 314, 314, 315, 318, 320, 321, 322, 327, 331, 334, 335], "ζ = 1/4*": [8, 14, 20, 21, 24, 26, 28, 30, 32, 37, 37, 40, 41, 44, 44, 46, 47, 48, 52, 55, 56, 58, 59, 60, 63, 64, 66, 67, 67, 69, 71, 72, 72, 76, 77, 83, 87, 88, 91, 99, 99, 101, 102, 104, 109, 110, 111, 113, 117, 118, 120, 122, 130, 131, 134, 139, 308, 308, 310, 311, 311, 314, 314, 315, 318, 319, 320, 321, 328, 332, 333, 334], "ζ = 1/2": [17, 17, 22, 22, 30, 30, 32, 32, 34, 34, 37, 37, 40, 40, 44, 44, 45, 45, 53, 53, 57, 57, 57, 57, 66, 66, 66, 66, 67, 67, 71, 71, 74, 74, 80, 80, 90, 90, 95, 95, 101, 101, 103, 103, 111, 111, 112, 112, 117, 117, 121, 121, 131, 131, 136, 136, 308, 308, 311, 311, 314, 314, 315, 315, 317, 317, 320, 320, 331, 331, 333, 333]}, "(0, 0, ζ)": {"ζ = 0": [0, 0, 0, 20, 21, 22, 30, 34, 34, 34, 37, 37, 40, 41, 44, 50, 50, 55, 56, 57, 57, 58, 59, 60, 62, 64, 64, 65, 67, 67, 68, 74, 76, 78, 79, 83, 85, 87, 87, 93, 96, 99, 101, 102, 109, 109, 111, 116, 116, 119, 120, 123, 130, 134, 137, 140, 305, 308, 309, 309, 312, 312, 314, 315, 318, 321, 322, 327, 329, 330, 331, 334], "ζ = 1/4*": [4, 7, 18, 21, 23, 25, 27, 33, 33, 35, 36, 37, 41, 41, 43, 49, 50, 54, 55, 55, 57, 57, 61, 62, 63, 63, 64, 65, 69, 69, 70, 75, 75, 76, 77, 82, 83, 84, 90, 92, 97, 98, 104, 104, 108, 110, 112, 113, 117, 119, 120, 120, 131, 135, 136, 139, 307, 308, 310, 310, 311, 311, 312, 315, 318, 320, 325, 326, 330, 330, 332, 332], "ζ = 1/2": [4, 4, 21, 21, 24, 24, 31, 31, 36, 36, 39, 39, 41, 41, 43, 43, 50, 50, 55, 55, 56, 56, 62, 62, 64, 64, 64, 64, 70, 70, 71, 71, 75, 75, 79, 79, 83, 83, 91, 91, 97, 97, 107, 107, 108, 108, 114, 114, 117, 117, 120, 120, 135, 135, 136, 136, 308, 308, 309, 309, 311, 311, 315, 315, 315, 315, 329, 329, 329, 329, 331, 331]}}, "density_of_states": {"bin_width_cm-1": 20, "percent_of_modes": [3, 15, 15, 17, 8, 14, 6, 0, 0, 0, 0, 0, 0, 0, 0, 15, 7, 1]}, "mean_frequency_cm-1": 126, "mean_frequency_by_element_cm-1": {"In": 88, "Cl": 145}, "debye_temperature_of_the_mean_frequency_K": 243, "widest_gap_cm-1": 163, "branch_groups": [{"branches": 56, "range_cm-1": [0, 142], "kinetic_energy_percent": {"Cl": 63, "In": 37}}, {"branches": 16, "range_cm-1": [305, 347], "kinetic_energy_percent": {"Cl": 80, "In": 20}}], "zero_point_energy_meV_per_atom": 23.5, "vibrational_free_energy_meV_per_atom": {"50 K": 21, "100 K": 12, "200 K": -20, "298 K": -63, "600 K": -238, "1000 K": -529}, "vibrational_entropy_J_per_K_mol_atoms": {"50 K": 11.6, "100 K": 22.9, "200 K": 37.3, "298 K": 46.5, "600 K": 63.5, "1000 K": 76.1}, "isochoric_heat_capacity_J_per_K_mol_atoms": {"50 K": 13.6, "100 K": 18.7, "200 K": 22.5, "298 K": 23.7, "600 K": 24.6, "1000 K": 24.8}, "isochoric_specific_heat_at_298_K_J_per_g_K": 0.383, "mean_on_site_force_constant_N_per_m": {"In": 113, "Cl": 69}, "rms_displacement_along_one_axis_at_298_K_Å": null, "rms_displacement_along_one_axis_at_0_K_Å": null, "rms_displacement_by_axis_at_298_K_Å": null}, "ground_state": {"method": "r²SCAN+rVV10", "program": "dft", "energy_above_hull_meV_per_atom": 54, "magnetic_order": "none"}, "notes_on_the_results": {"notes": ["The mode of 4 cm⁻¹ at q = (0, 0, 1/2) is within the calculation's noise of zero, and so might be imaginary.", "The zone's boundary is listed only where a wave doubles the cell. The softest mode there has 51% of its kinetic energy on In and 49% on Cl. Cl moves furthest.", "A mode at Γ or on the zone's boundary is too soft, beside the calculation's noise, to be sure of its frequency or that it's real, so the displacements are unsettled and may be far off, and the sums at 50 to 200 K are less sure than the rest.", "The remaining notes are on the crystal's structure and ground state.", "Another structure of this formula, one built by analogy with a form of TlCl₂, in space group I4_1/a, lies 9 meV per atom below the crystal."]}, "run_times": {"this_property": ["r²SCAN+rVV10 single point, 86 runs: from 13 s (24 atoms, 32 k-points) to 88 s (48 atoms, 16 k-points) on 16 vCPUs (Intel Xeon), summing to 58 min.", "r²SCAN DFPT permittivity and Born charges with their ground state (24 atoms, 24 k-points, further k-points of its own for the field's response): 34 s on 16 vCPUs (Intel Xeon).", "phonopy, phonon spectrum and thermal properties from given force constants (24 atoms): 3 s on 4 vCPUs (AMD EPYC).", "phonopy, phonon density of states from given force constants (24 atoms): 1 s on 4 vCPUs (AMD EPYC).", "phonopy, phonon dispersion from given force constants (24 atoms): 1 s on 4 vCPUs (AMD EPYC).", "Together these used 16 vCPU-hours."]}}